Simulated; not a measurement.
{"formula": "Tm3Rh3Ga8", "space_group": "Immm", "property": "orbital make-up of the electronic states", "method": {"name": "r²SCAN, with Löwdin's projections of the states", "program": "our DFT code", "known_error": "In our tests on 61 crystals, our DFT code and VASP agreed within 0.05 eV on a centre and 1 point on a share nine times in ten, but another choice of orbitals often changes a share by 10 to 60% of itself, and typically moves a centre by 0.1 eV, or by 0.3 for an early metal's d and 0.7 for a metal's p."}, "notes": ["Our DFT code projects the states on free atoms' orbitals, made orthogonal by Löwdin's method, and our own script averages over energy, so counts and shares are approximate.", "A shell's centre is the mean energy of the middle 80% of its filled states, over all its element's atoms, and its marks are the means around their 10% and 90% points. Its count includes its share of the bonds, so a formally empty shell has one too.", "Energies are from the Fermi level, and states are counted down to −12 eV, or −17 for Tm 5d, Ga 4s and Ga 4p. A shell may have gaps between its marks, so its centre is a mean and needn't be a level. Weight in a distant band can pull a mark far out, and the centre too.", "Densities of states are of both spins, and are converged to about 5%, except beside narrow peaks and in dips. Those at the Fermi level are averaged over about 0.1 eV, so beside a steep edge they take in its tail.", "The rest of the states lies in shells that aren't named, such as most elements' outer s, or in no orbital, as between the atoms. Most metals' empty p shells aren't projected on, so their neighbours' counts and shares take in part of that weight.", "The d shell of Tm is wide enough to take in part of the neighbours' states, so its weight in the filled states and at the Fermi level can be too high.", "The remaining notes are on the crystal's structure and ground state.", "Tm is calculated as trivalent, with its 4f electrons held in the core, so their moment and levels are left out. Its PAW file is pslibrary's, regenerated with an added f projector that was set by agreement with VASP."], "structure": {"cell": {"a": 4.13, "b": 9.67, "c": 12.21}, "sites": [["Tm", "2a", 0, 0, 0], ["Tm", "4i", 0, 0, 0.3322], ["Rh", "2d", 0.5, 0, 0.5], ["Rh", "4h", 0, 0.2234, 0.5], ["Ga", "8l", 0, 0.2828, 0.1231], ["Ga", "8l", 0, 0.3704, 0.329]], "relaxed_in": "r²SCAN", "starting_structure": "a calculated one from the Materials Project"}, "values": {"filled_shells": {"Tm 5d": {"electrons_per_atom": 2.0, "centre_eV": -2.76, "lower_mark_eV": -7.3, "upper_mark_eV": -0.4}, "Rh 4d": {"electrons_per_atom": 8.4, "centre_eV": -2.68, "lower_mark_eV": -4.6, "upper_mark_eV": -1.1}, "Ga 4s": {"electrons_per_atom": 1.0, "centre_eV": -7.04, "lower_mark_eV": -9.9, "upper_mark_eV": -2.6}, "Ga 4p": {"electrons_per_atom": 2.2, "centre_eV": -3.44, "lower_mark_eV": -7.9, "upper_mark_eV": -0.7}}, "states_at_the_fermi_level_per_eV_per_atom": 0.5, "mean_states_per_eV_per_atom_in_ranges_from_the_fermi_level": {"−1.5 to 0 eV": 0.52, "−0.3 to 0 eV": 0.48, "0 to 0.3 eV": 0.41, "0 to 1.5 eV": 0.27}, "shares_at_the_fermi_level_percent": {"Ga 4p": 38, "Rh 4d": 29, "Tm 5d": 24, "Ga 4s": 4, "the rest": 5}, "states_at_the_fermi_level_per_eV_per_atom_of_its_element": {"Tm 5d": 0.57, "Rh 4d": 0.67, "Ga 4s": 0.032, "Ga 4p": 0.34}}, "ground_state": {"method": "r²SCAN", "program": "our DFT code", "energy_above_hull_meV_per_atom": 39, "magnetic_order_without_4f_moments": "none"}, "notes_on_the_results": {"notes": ["Within 1.5 eV of the Fermi level the density of states, per eV and atom and averaged over about 0.1 eV, is highest (0.85) at the lower end of that range. Within 1.5 eV of the Fermi level it is lowest (0.13) at the upper end of that range."]}, "run_times": {"this_property": ["Our DFT code, r²SCAN single point with density of states (14 atoms, 9×9×9 k-mesh, 17×17×17 k-mesh for the density of states): 1.9 min on 16 vCPUs (AMD EPYC)."]}}